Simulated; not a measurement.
{"formula": "Ag2Cr2RhS6", "space_group": "C2/m", "property": "lattice thermal conductivity", "of": {"temperature_K": 300}, "method": {"name": "the phonons' Boltzmann equation with three-phonon, four-phonon and isotope scattering but none by electrons or spins, and wave-like tunnelling between branches, on forces from r²SCAN", "program": "The DFT code, phono3py 4.13 and FourPhonon 1.3, with our own scripts for the force constants", "known_error": "In our test on six metals, against the lattice's part in published calculations that have the electrons' scattering, three came within 15% and three were about 2 to 4 times too high, and four carbides and nitrides that we checked for their high values were 4 to 9 times too high."}, "notes": ["The crystal is taken as perfectly ordered, and any mixing of its elements on one kind of site, as in a solid solution, would usually lower the conductivity, and greatly if their masses differ widely.", "The conductivity is a mean over directions, for the perfect lattice as it is at 0 K, whether or not that survives to this temperature.", "The force constants were fitted to the forces in 128 randomly displaced supercells, without the long-range forces of Born charges, which need a gap.", "The forces are those of the ferromagnetic state that was calculated, at 0 K. Heat that the spins carry is left out, and so is their scattering of phonons. That scattering would lower the lattice's part, above all where the spins are disordered.", "In r²SCAN the crystal has no gap, or one of under 0.1 eV. Heat that electrons carry, which is most of a good metal's, is left out, and so is their scattering of phonons. In our test, InAs, InSb and black phosphorus, whose calculated gaps are under 0.1 eV, came within 13% of their measured conductivities. Cu, TiC and θ-TaN came within 15% of the lattice's part in published calculations that have that scattering, but W was 4 times as high. Al was about 2 to 3.5 times as high as published even without it. TiN, HfN, TaC and NbC, which were checked for their high values, were 4 to 9 times as high as published lattice parts.", "The strongest bonds set the cubic forces' share, which says little of a loosely held atom.", "The carriers' medians are weighted by the heat that each mode carries, and that of the free path needn't be the product of the other two. These medians follow whichever modes still carry the heat, so more scattering can raise them.", "Branches are counted from the lowest at each wavevector.", "The phonons' mesh has 810 wavevectors, and a listed mode's share of the heat is that of all its equivalent wavevectors together. The modes nearest Γ also stand for the longer waves that the mesh misses, so their shares, and those of the lowest frequencies, depend on the mesh. The four-phonon rates are sampled at random, so the lifetime and share of a mode that is scattered mostly that way can be far off.", "Tunnelling between branches is in the conductivity, and is left out of the shares of the heat and of the medians.", "An element's sites are numbered in the order in which the structure lists them.", "The heat capacity and the diffusivity too are the vibrations' alone.", "The supercells' electrons are smeared by 0.2 eV, which weakens any anomaly that comes from the Fermi surface.", "Wavevectors q are in the reciprocal axes of the conventional cell.", "The remaining notes are on the crystal's structure and ground state.", "r²SCAN can give a metal moments that are too large, or that the real one lacks, and can choose the wrong order."], "caution": "Some of these results are doubtful; see the notes after them.", "values": {"conductivity_W_per_m_K": 4.1, "conductivity_by_axis_W_per_m_K": {"a": 3.5, "b": 3.6, "c": 4.9}, "principal_conductivities_W_per_m_K": [3.2, 3.6, 5.6], "isotopically_pure_conductivity_W_per_m_K": 4.2, "conductivity_in_100_nm_grains_W_per_m_K": 2.8, "conductivity_by_axis_within_one_100_nm_grain_W_per_m_K": {"a": 2.8, "b": 2.8, "c": 2.8}, "frequency_below_which_heat_is_carried_in_100_nm_grains_cm-1": {"50%": 79, "90%": 159}, "percent_of_heat_by_the_lowest_three_branches_in_100_nm_grains": 19, "lattice_thermal_diffusivity_mm2_per_s": 2.2, "isochoric_heat_capacity_MJ_per_m3_K": 1.84, "heat_carriers": {"median_free_path_nm": 22, "median_speed_km_per_s": 2.6, "median_lifetime_ps": 8.0, "percent_of_heat_capacity_that_carries_half_the_heat": 1.6}, "frequency_below_which_heat_is_carried_cm-1": {"50%": 65, "90%": 146}, "percent_of_heat_by_frequency_cm-1": {"0 to 20": 24, "20 to 40": 13, "40 to 60": 8, "60 to 80": 19, "80 to 100": 14, "100 to 120": 7, "120 to 140": 4, "140 to 160": 5, "160 to 180": 3, "over 180": 4}, "percent_of_heat_by_branch": {"1": 25, "2": 11, "3": 1, "4": 0, "5": 19, "6": 13, "7 to 33": 30}, "modes_that_carry_the_most_heat": [{"branch": 1, "at": "q = (1/9, 0, 0)", "equivalent_wavevectors": 2, "frequency_cm-1": 12, "speed_km_per_s": 4.5, "lifetime_ps": 140, "percent_of_heat": 6.1}, {"branch": 1, "at": "q = (1/9, 1/5, 0)", "equivalent_wavevectors": 4, "frequency_cm-1": 14, "speed_km_per_s": 3.9, "lifetime_ps": 96, "percent_of_heat": 5.5}, {"branch": 2, "at": "q = (1/9, 0, −1/9)", "equivalent_wavevectors": 2, "frequency_cm-1": 19, "speed_km_per_s": 4.3, "lifetime_ps": 82, "percent_of_heat": 3.1}, {"branch": 2, "at": "q = (0, 1/5, 1/9)", "equivalent_wavevectors": 4, "frequency_cm-1": 25, "speed_km_per_s": 2.7, "lifetime_ps": 60, "percent_of_heat": 1.7}, {"branch": 1, "at": "q = (1/9, 1/5, −1/9)", "equivalent_wavevectors": 4, "frequency_cm-1": 21, "speed_km_per_s": 4.3, "lifetime_ps": 20, "percent_of_heat": 1.3}, {"branch": 1, "at": "q = (0, 1/5, 1/9)", "equivalent_wavevectors": 4, "frequency_cm-1": 17, "speed_km_per_s": 2.3, "lifetime_ps": 63, "percent_of_heat": 1.3}, {"branch": 2, "at": "q = (0, 0, 1/9)", "equivalent_wavevectors": 2, "frequency_cm-1": 5, "speed_km_per_s": 1.1, "lifetime_ps": 550, "percent_of_heat": 1.1}, {"branch": 2, "at": "q = (0, 1/5, 0)", "equivalent_wavevectors": 2, "frequency_cm-1": 16, "speed_km_per_s": 2.3, "lifetime_ps": 84, "percent_of_heat": 1.1}], "heat_capacity_weighted_anharmonic_linewidth_percent_of_frequency": 4.4, "that_linewidth_without_four_phonon_scattering_percent": 0.8, "cubic_forces_at_classical_thermal_displacements_percent_of_harmonic": 18, "four_phonon_percent_of_heat_carrying_phonons_scattering": 16, "tunnelling_percent_of_conductivity": 3}, "structure": {"cell": {"a": 6.046, "b": 10.164, "c": 7.361, "beta": 101.45}, "sites": [["Ag", "4g", 0, 0.1587, 0], ["Cr", "4h", 0, 0.3487, 0.5], ["Rh", "2c", 0, 0, 0.5], ["S", "4i", 0.368, 0, 0.6929], ["S", "8j", 0.1239, 0.1685, 0.3249]], "relaxed_in": "r²SCAN", "starting_structure": "a calculated one from the Alexandria database"}, "ground_state": {"method": "r²SCAN", "program": "dft", "energy_above_hull_meV_per_atom": 68, "magnetic_order": "ferromagnetic", "kind_of_order_is_decided_in_this_method": false}, "notes_on_the_results": {"notes": ["The direction of the lowest principal value lies 23° from a.", "The conductivity would be 71% higher without four-phonon scattering, and 1% lower in the relaxation-time approximation. The rise without four-phonon scattering is more than those collisions' share suggests, partly since it rests on modes with little other scattering, which are sampled coarsely.", "Our own correction for the longest sound waves, which phono3py's mesh samples poorly, gives 10% of the conductivity.", "The grains' walls are taken to scatter every phonon. The conductivity in grains includes 0.14 W/(m K) of tunnelling, which was calculated again with the walls' scattering added to the modes' widths. The values by axis within one grain include tunnelling.", "Tunnelling isn't calculated again for the mean values without four-phonon scattering and with one isotope of each element, but is held at 0.14 W/(m K).", "By the fitted force constants, the lowest optical mode at Γ is 32 cm⁻¹, moving the atoms mostly along a, with 99% of its kinetic energy on Ag; and the lowest mode of the waves that double the cell, at q = (0, 0, 1/2), is 13 cm⁻¹, moving the atoms mostly along a, with 47% of its kinetic energy on S (30% on S2 and 17% on S1), 27% on Cr and 26% on Rh. Under 40 cm⁻¹ the fit can be off by tens of cm⁻¹, and can hide a weak instability. A mode can be low because its atoms are heavy, so these shares needn't show which atom is held most loosely.", "At 300 K its phonons are strongly damped. Heat then also shifts their frequencies, which is left out, and can change the value by a third or more.", "In its harmonic spectrum, by frozen waves, a mode at Γ or on the zone's boundary is too soft, beside the calculation's noise, to be sure of its frequency or that it's real.", "The remaining notes are on the crystal's structure and ground state.", "The magnetic order is undecided, since the lowest states are too close to rank with confidence.", "The ground state's bands, in r²SCAN, touch or overlap only slightly, and that functional can close a real gap."]}, "run_times": {"this_property": ["Drawing of randomly displaced supercells: 2 s on 4 vCPUs (AMD EPYC).", "r²SCAN single point, 132 runs (spin-polarised): from 15 s (33 atoms, 24 k-points) to 3.1 min (55 atoms, 48 k-points) on 16 vCPUs, summing to 2.3 h.", "phono3py and FourPhonon, phonon Boltzmann transport with three-phonon scattering and randomly sampled four-phonon processes, after a fit of force constants to given forces (11 atoms, 810 three-phonon q-points): 4.8 min on 16 vCPUs (Intel Xeon).", "Together these used 38 vCPU-hours."]}}